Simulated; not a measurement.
{"fragment": "CH2C(C)CH", "formula": "C4H3", "covered_by": "O*, 4 in the cell, or 3.9 a nm²", "face": "Ru(0001)", "about": "Part of a network of reactions for the thermal atomic layer deposition of Ru on itself. The slab was cut from the crystal at rev-vdW-DF2's lattice (a = 2.711, c = 4.276 Å), and is 6.4 Å thick, with its lowest 50% of atoms held. In rev-vdW-DF2's tests of this slab with Cl, CO and an adatom, a finer k-mesh than the energies' moved an energy of adsorption by up to 0.01 eV (0.5%), a wider cell (where the site was the same) by 0.01 eV (0.6%), and more held layers by 0.07 eV (3.3%), where the percentages are of those energies' mean size.", "method": "Plane-wave PAW DFT in our DFT code. rev-vdW-DF2 made the structures and vibrations, from starts that learned potentials proposed, and r²SCAN+rVV10, optB88-vdW and RPBE are single points on those structures. optB88-vdW is close kin to rev-vdW-DF2, so their agreement shows little. RPBE has no dispersion, so it binds large fragments too weakly, to the slab and to each other. A star marks what is adsorbed. Energies are electronic, with no zero-point energy unless they say so. PET-MAD ran with D3 dispersion. The slab is Ru64, with its lowest 32 atoms held, in a cell of 1.02 nm² by 22.5 Å, with a dipole correction. Its k-mesh is 2×2 shifted for structures and 3×3 shifted for energies, which are extrapolated from a Gaussian smearing of 0.2 eV. Each energy had a search for lower electronic states. rev-vdW-DF2's also tested for a magnet, and the other methods have spin only where it found one. In a bond or a structure the slab's atoms are marked (s) and the layer's (l), and z is from the slab's highest atom under the layer alone. Atoms count as bonded within 1.22 times the sum of their covalent radii plus 0.1 Å, and hollows of different stacking aren't told apart. Wavenumbers are with the slab held still, so by the reduced mass the stretch of a bond to one of its atoms is too low, by up to about half where that atom is much the lighter. The layer is held still too, so the stretch of a heavy atom's bond to one of its light atoms can be several times too low. The layer's copies are spectators, and whatever the equation names is added to them. Every structure has that same count, which stay whole on the slab but are arranged anew, and its energy is taken against the layer alone, as its own search arranged it, which needn't be the lowest way. What is added can squeeze the spectators into the rest of a small cell, which can cost more than on a wide face at this coverage. Only a metal atom that is added, bare or in a complex, may bond to spectators, and not if one of its ligands is their like. Any other bond to one counts as another species, and so as another step. Whether such a layer would form, or last at a process's temperature, isn't tested here.", "the_layer_alone_in_rev-vdW-DF2": {"copies_by_their_bonds": {"O to 3 Ru": 4}}, "known_errors": ["Against 9 binding energies of H, O and small molecules on Ru, Rh and Ir, derived from measurements, the mean absolute error was 0.33 eV (29% of the mean size) in rev-vdW-DF2, 0.49 (43%) in r²SCAN+rVV10, 0.33 (29%) in optB88-vdW and 0.29 (25%) in RPBE. In rev-vdW-DF2, all of them were too strong. RPBE's error is mostly that of NH₃ and two alkanes, which it binds too weakly or not at all. In rev-vdW-DF2, 7 differences between them of over 0.2 eV (0.61 on average) were 25% off, and 100% had the right sign. So rev-vdW-DF2 missed our pass mark (0.2 eV and 25%, with differences under 50% off and 85% right in sign). Trends between faces are barely tested. No measured case had a halogen, a precursor or a large ligand, or was on Mo or a compound.", "That check is of clean faces. Among spectators only two values were checked, water's binding among O on Ru and CO's barrier to burning among O on Rh (with 0.44 of a layer, against the measured 0.5), and the mean absolute error was 0.18 eV (20% of the mean size) in rev-vdW-DF2, 0.33 (37%) in r²SCAN+rVV10, 0.18 (21%) in optB88-vdW and 0.27 (30%) in RPBE. These are too few for a pass.", "A lower arrangement may exist. A fragment that is no step's reactant has seldom had such a start.", "Of 161 random states and tops on covered faces, a search twice as long from another seed found one lower by over 0.1 eV for 29 (18%), by 1.12 eV at most, and only a higher one for 25. It found one for 1 of the 2 that had none.", "In 14 random cases with no spin in the narrower cells, VASP's r²SCAN+rVV10 gave the saddles' heights over their two ends within 0.008 eV of this program's on average (1.0% of their mean size), and 0.04 eV at worst."], "search": "The learned potential PET-MAD relaxed 56 starts, and then 32 changes to the lowest. Some were set aside, as it broke up (8 starts). Another learned potential relaxed the lowest again. DFT relaxed 3 of the proposed structures.", "reaction": "4 CH4(g) → CH2C(C)CH* + 6.5 H2(g)", "its_energy_eV": {"covered": {"rev-vdW-DF2": 4.65, "r²SCAN+rVV10": 5.17, "optB88-vdW": 4.81, "RPBE": 6.19, "range": "1.54 eV, 30% of their mean size (0.52 eV without RPBE)", "signs": "agree"}, "clean": {"rev-vdW-DF2": 3.92, "r²SCAN+rVV10": 4.31, "optB88-vdW": 4.07, "RPBE": 5.41}}, "rise_from_the_clean_face_eV": {"rev-vdW-DF2": 0.74, "r²SCAN+rVV10": 0.86, "optB88-vdW": 0.74, "RPBE": 0.78, "range": "0.12 eV, 15% of their mean size (0.12 eV without RPBE)", "signs": "agree"}, "in_rev-vdW-DF2": {"bonded": "C to 3 Ru; C to 1 Ru (×2); C to 2 Ru", "bonded_on_the_clean_face": "C to 3 Ru; C to 1 Ru (×2); C to 2 Ru", "bonds_to_the_slab_Å": {"C1–Ru(s)": [1.95, 2.04, 2.18], "C2–Ru(s)": [2.2], "C3–Ru(s)": [2.04, 2.23], "C5–Ru(s)": [2.29]}, "own_bonds_Å": {"C1–C2": 1.44, "C2–C3": 1.49, "C3–H4": 1.1, "C2–C5": 1.42, "C5–H6": 1.09, "C5–H7": 1.09}, "bader_charge_e": -0.81, "bader_charges_e": {"C1": -0.52, "C2": -0.03, "C3": -0.34, "H4": 0.07, "C5": -0.12, "H6": 0.07, "H7": 0.06}, "work_function_eV": {"the_layer_alone": 5.46, "with_it": 5.14}, "wavenumbers_cm-1": "148 213 295 307 388 488 512 543 618 652 733 853 896 985 1050 1208 1305 1422 3012 3034 3126", "to_the_nearest_spectators_Å": ["H7–O(l) 3.03", "C3–O(l) 3.40", "C5–O(l) 3.98"], "structure_Å": "C1 0.00 0.00 1.23; C2 -1.23 0.16 1.96; C3 -1.70 1.54 1.65; H4 -1.74 2.30 2.44; C5 -2.00 -0.97 2.32; H6 -1.48 -1.86 2.68; H7 -3.02 -0.84 2.65; Ru(s) -1.61 -0.88 0.06; Ru(s) 1.26 -0.85 0.01; Ru(s) -0.15 1.64 0.04; Ru(s) -2.85 1.51 -0.04; O(l) -5.58 -0.14 1.18; O(l) -2.88 4.69 1.15; O(l) -2.95 -4.67 1.19"}, "run_times": ["a search for a fragment's layers with the learned potential PET-MAD (82 atoms): 707 s on 16 vCPUs (AMD EPYC).", "anneals by molecular dynamics, and relaxations with a learned potential, and not DFT (68 atoms): 100 s on one shared H100.", "relaxations with a learned potential, and not DFT, 2 runs (68 to 75 atoms): 1 s each on one shared H100.", "rev-vdW-DF2 relaxation of a slab in our DFT code, 7 runs (68 to 75 atoms): 27 to 101 s each on 16 vCPUs (AMD EPYC).", "rev-vdW-DF2 single point on a slab in our DFT code, with a search for lower electronic states, 3 runs (68 to 75 atoms): 15 to 427 s each on 16 vCPUs (AMD EPYC).", "a search for a fragment's poses with the learned potential PET-MAD (71 atoms): 126 s on 16 vCPUs (AMD EPYC).", "a search for a fragment's poses among spectators with the learned potential PET-MAD (75 atoms): 149 s on 16 vCPUs (Intel Xeon).", "r²SCAN+rVV10 single point on a slab in our DFT code, with a search for lower electronic states, 2 runs (68 to 75 atoms): 116 to 316 s each on 16 vCPUs (AMD EPYC, Intel Xeon).", "optB88-vdW single point on a slab in our DFT code, with a search for lower electronic states, 2 runs (68 to 75 atoms): 42 to 44 s each on 16 vCPUs (AMD EPYC).", "RPBE single point on a slab in our DFT code, with a search for lower electronic states, 2 runs (68 to 75 atoms): 25 to 57 s each on 16 vCPUs (AMD EPYC, Intel Xeon).", "rev-vdW-DF2 force constants of an adsorbate by finite differences in our DFT code, 2 runs (75 atoms): 311 to 495 s each on 16 vCPUs (AMD EPYC, Intel Xeon)."]}